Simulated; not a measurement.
{"formula": "C26H29HgNO3", "space_group": "P1", "property": "Bader charges", "method": {"name": "r²SCAN+rVV10, with Bader's analysis of the density", "program": "our DFT code", "known_error": "In our tests on over 100 crystals, our DFT code's and VASP's mean charges of an element differed by 0.01 e in the median, and by about 0.3 e at most, in perchlorates, where our DFT code's match a calculation with all the electrons."}, "notes": ["Sites are numbered by element in the order of the structure's list, and are given only where an element's atoms differ by 0.05 e or more.", "A Bader charge is not an oxidation state: in a salt it's usually smaller, and in an alloy it also counts how the atoms share the space.", "Our own script averages the atoms' charges, and gives any maximum of the density on a bond between two like atoms of a non-metal or metalloid to those atoms.", "The values leave out spin–orbit coupling.", "The remaining notes are on the crystal's structure and ground state.", "In a crystal of molecules, the gap in r²SCAN+rVV10 was typically 35 to 45% narrower than by G₀W₀ in our tests."], "structure": {"cell": {"a": 5.103, "b": 10.106, "c": 11.086, "alpha": 71.73, "beta": 85.44, "gamma": 79.93}, "sites": [["N", "1a", -0.003, 0.0032, 0.0033], ["H", "1a", 0.0481, 0.6571, 0.8422], ["H", "1a", 0.0054, 0.21, 0.0161], ["H", "1a", 0.0288, 0.5916, 0.4095], ["H", "1a", 0.1201, 0.2348, 0.8214], ["H", "1a", 0.2, 0.8526, 0.8369], ["H", "1a", 0.1676, 0.5071, 0.7275], ["H", "1a", 0.2099, 0.4527, 0.588], ["H", "1a", 0.2719, 0.1827, 0.3525], ["H", "1a", 0.241, 0.3298, 0.1343], ["H", "1a", 0.3118, 0.3545, 0.9055], ["H", "1a", 0.3443, 0.0956, 0.7881], ["H", "1a", 0.3494, 0.8657, -0.0056], ["H", "1a", 0.4005, 0.0188, 0.0262], ["H", "1a", 0.4005, 0.0884, 0.5779], ["H", "1a", 0.453, 0.4723, 0.2296], ["H", "1a", 0.5464, 0.9793, 0.225], ["H", "1a", 0.5753, 0.5347, 0.7699], ["H", "1a", 0.5671, 0.4259, 0.4567], ["H", "1a", 0.6388, 0.0603, 0.3905], ["H", "1a", 0.6876, 0.1589, 0.0287], ["H", "1a", 0.6927, 0.3298, 0.6823], ["H", "1a", 0.7733, 0.7339, 0.7406], ["H", "1a", 0.752, 0.0911, 0.8513], ["H", "1a", 0.8718, 0.9568, 0.5079], ["H", "1a", 0.8969, 0.9331, 0.3549], ["H", "1a", 0.8583, 0.3529, 0.2912], ["H", "1a", 0.9107, 0.0838, 0.1559], ["H", "1a", 0.971, 0.9481, 0.7167], ["H", "1a", 0.9397, 0.5853, 0.6016], ["Hg", "1a", 0.8737, 0.6819, 0.1392], ["C", "1a", 0.0564, 0.2026, 0.6458], ["C", "1a", 0.123, 0.7503, 0.2389], ["C", "1a", 0.1361, 0.1467, 0.7823], ["C", "1a", 0.1456, 0.2154, 0.4249], ["C", "1a", 0.1425, 0.6769, 0.3687], ["C", "1a", 0.1479, 0.542, 0.625], ["C", "1a", 0.217, 0.1619, 0.5515], ["C", "1a", 0.2662, 0.9393, 0.0468], ["C", "1a", 0.27, 0.8602, 0.1875], ["C", "1a", 0.2991, 0.7117, 0.4477], ["C", "1a", 0.3653, 0.4038, 0.0758], ["C", "1a", 0.4032, 0.4186, 0.9471], ["C", "1a", 0.4313, 0.8947, 0.2665], ["C", "1a", 0.4484, 0.822, 0.3958], ["C", "1a", 0.4869, 0.4848, 0.1289], ["C", "1a", 0.5539, 0.5174, 0.8717], ["C", "1a", 0.6475, 0.5814, 0.0559], ["C", "1a", 0.6739, 0.5991, 0.9251], ["C", "1a", 0.7591, 0.9564, 0.4287], ["C", "1a", 0.7489, 0.3511, 0.4833], ["C", "1a", 0.8361, 0.7037, 0.8395], ["C", "1a", 0.8196, 0.2966, 0.6101], ["C", "1a", 0.8958, 0.1197, 0.0526], ["C", "1a", 0.9125, 0.3107, 0.3902], ["C", "1a", 0.9604, 0.0406, 0.8665], ["C", "1a", 0.9973, 0.9125, 0.82], ["O", "1a", 0.3142, 0.6469, 0.5755], ["O", "1a", 0.5969, 0.8496, 0.479], ["O", "1a", 0.8073, 0.8253, 0.8809]], "relaxed_in": "r²SCAN+rVV10", "starting_structure": "a measured one from the Crystallography Open Database"}, "values": {"mean_charges_e": {"N": -1.08, "H": 0.03, "Hg": 0.58, "C": 0.12, "O": -1.14}, "charges_of_unlike_sites_e": {"H1": 0.04, "H2": -0.02, "H3": 0.04, "H4": 0.01, "H5": 0.02, "H6": 0.04, "H7": 0.03, "H8": 0.04, "H9": 0.03, "H10": 0.02, "H11": 0.01, "H12": 0.05, "H13": -0.01, "H14": 0.05, "H15": 0.03, "H16": 0.05, "H17": 0.05, "H18": 0.05, "H19": 0.02, "H20": 0.02, "H21": 0.03, "H22": 0.03, "H23": 0.01, "H24": 0.04, "H25": 0.06, "H26": 0.05, "H27": 0.02, "H28": 0.02, "H29": 0.05, "C1": -0.03, "C2": -0.17, "C3": 0.0, "C4": -0.05, "C5": -0.04, "C6": 0.46, "C7": -0.04, "C8": 0.35, "C9": -0.02, "C10": 0.5, "C11": -0.05, "C12": -0.05, "C13": -0.05, "C14": 0.53, "C15": -0.05, "C16": -0.07, "C17": -0.18, "C18": -0.03, "C19": 0.46, "C20": -0.04, "C21": 0.49, "C22": -0.05, "C23": 0.34, "C24": -0.05, "C25": 0.4, "C26": 0.51}, "mean_basin_volumes_Å3": {"N": 10.3, "H": 6.6, "Hg": 26.7, "C": 9.8, "O": 14.1}}, "ground_state": {"method": "r²SCAN+rVV10", "program": "our DFT code", "energy_above_hull_meV_per_atom": 208, "magnetic_order": "none"}, "notes_on_the_results": {"notes": ["The remaining notes are on the crystal's structure and ground state.", "Its volume ends 7% smaller than in the measured structure from which it began. The calculation leaves out thermal and zero-point expansion."]}, "run_times": {"this_property": ["Our DFT code, r²SCAN+rVV10 single point with Bader charges (60 atoms, 84 k-points): 49 s on 16 vCPUs (AMD EPYC)."]}}